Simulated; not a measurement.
{"formula": "Ni6PdO8", "space_group": "Fm-3m", "property": "electric field gradients and quadrupole couplings", "method": {"name": "r²SCAN+U (U = 2.4 eV on Ni)", "program": "our DFT code", "known_error": "In our tests on 74 crystals, none a known magnet or with a U, 83 quadrupole couplings lay typically 10% from the measured ones, but small ones can be far off, and in four salts with nearly degenerate d orbitals Fe's Mössbauer splittings were mostly 1.6 to 3 times too large."}, "notes": ["The gradients are for atoms at rest. Vzz is the tensor's principal value of largest size. A coupling is the size of eQVzz/h, for the isotope's tabulated quadrupole moment Q (Stone, IAEA, INDC(NDS)-0833, 2021). A site's number counts its element's sites in the structure's order.", "The gradient at Ni is less sure than the known error says. In our repeats of gradients over 0.3 × 10²¹ V/m² that passed our other checks, our DFT code's and VASP's sizes differed by over a quarter at 17 of 48 sites of Ni and 12 of 44 of Ir, against 4% of all others.", "The remaining notes are on the crystal's structure and ground state.", "In our tests on oxides of divalent Mn or Ni, the gap in r²SCAN with a U was mostly too narrow, by up to 1.8 eV.", "r²SCAN+U can choose the wrong magnetic order, or give one to a crystal that really has none."], "caution": "Some of these results are doubtful; see the notes after them.", "structure": {"cell": {"a": 8.391}, "sites": [["Ni", "24d", 0, 0.25, 0.25], ["Pd", "4a", 0, 0, 0], ["O", "8c", 0.25, 0.25, 0.25], ["O", "24e", 0.2373, 0, 0]], "relaxed_in": "r²SCAN+U (U = 2.4 eV on Ni)", "starting_structure": "a calculated one from the Open Quantum Materials Database"}, "values": {"sites": {"Ni": {"Vzz_1e21_V_per_m2": -0.63, "asymmetry": 0.97, "isotope": "61Ni", "quadrupole_coupling_size_MHz": 2.48, "highest_NQR_line_MHz": 1.42}, "Pd": {"Vzz_1e21_V_per_m2": null}, "O1": {"Vzz_1e21_V_per_m2": -0.22, "asymmetry": 0.0, "Vzz_axis": "along ⟨111⟩", "isotope": "17O", "quadrupole_coupling_size_MHz": 0.136, "highest_NQR_line_MHz": 0.041}, "O2": {"Vzz_1e21_V_per_m2": 5.52, "asymmetry": 0.04, "Vzz_axis": "along ⟨100⟩ (towards a neighbouring Pd)", "isotope": "17O", "quadrupole_coupling_size_MHz": 3.42, "highest_NQR_line_MHz": 1.03}}}, "ground_state": {"method": "r²SCAN+U", "program": "our DFT code", "energy_above_hull_meV_per_atom": 1, "magnetic_order": "antiferromagnetic"}, "notes_on_the_results": {"notes": ["In 10²¹ V/m², Vzz comes out as −0.02 (asymmetry 0.00) at Pd. That isn't given as a value, since it's what is left of large parts that cancel, on which our codes have disagreed.", "By Löwdin's projections, O1's p orbital along the axis of Vzz holds 1.76 electrons, and the two across it 1.75 each on average; O2's p orbital along the axis of Vzz holds 1.58 electrons, and the two across it 1.77 each on average. These counts move charge from anions to cations, so they compare only between sites with like neighbours, and to about 0.03 electron. In our tests an imbalance of under 0.2 electron followed the gradient poorly.", "The structure's symmetry would allow no gradient at O1, but the magnetic order, or a distortion too slight to be shown, breaks that symmetry.", "The gradients are those of the magnetic state, whose order, uneven filling of the orbitals or slight distortion can give a site a gradient or an asymmetry that the structure's symmetry forbids. Where it makes a site's atoms differ, the largest is given. Vzz runs from −0.63 to +0.61 at Ni. An NQR line leaves out the hyperfine field of that order, which would split it.", "Where the asymmetry is near 1, Vzz's sign and axis say little."]}, "run_times": {"this_property": ["Our DFT code, r²SCAN+U single point with electric field gradients (15 atoms, 7×7×7 k-mesh, spin-polarised): 17 s on 16 vCPUs (AMD EPYC).", "Our DFT code, r²SCAN+U single point (15 atoms, 7×7×7 k-mesh, spin-polarised): 15 s on 16 vCPUs (AMD EPYC).", "Together these used 8.5 vCPU-minutes."]}}